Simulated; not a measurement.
{"formula": "Ba2PtIn", "space_group": "Amm2", "property": "relaxed structure and formation energy", "method": {"name": "r²SCAN", "program": "our DFT code", "known_error": "On alloys and other crystals with few anions or none in our tests, it missed measured formation enthalpies by 0.05 eV per atom and volumes by 1.5% on average. Its competing phases and elements may have used any of our builds. Put on one zero, their energies agreed within 0.13 meV per atom in nine of ten, but about one magnetic run in fifty ended in another state."}, "notes": ["The values with spin–orbit coupling rest on a further run, with no atom moved. All the others leave it out. In our tests on six compounds, our DFT code and VASP differed by 0.01 eV per atom on average in the coupling's effect on the formation energy.", "The hull is built from a list of measured and predicted phases of these elements, in the same method. Most of those were relaxed by a learned potential and then loosely by DFT, which in a few left the potential's cell as it was.", "In our tests the cohesive energies of 22 transition metals missed by 0.4 eV per atom on average, and a compound carries its elements' errors in proportion.", "The states at the Fermi level are averaged over about 0.1 eV.", "A label such as Ba1 counts that element's sites, in the structure's order.", "The formation energy is relative to bcc Ba, fcc Pt and tetragonal In.", "Our list of phases has no other structure of this formula, so none was compared."], "structure": {"cell": {"a": 4.568, "b": 5.207, "c": 11.865}, "sites": [["Ba", "2a", 0, 0, 0], ["Ba", "2b", 0.5, 0, 0.295], ["Pt", "2a", 0, 0, 0.7245], ["In", "2b", 0.5, 0, 0.6014]], "relaxed_in": "r²SCAN", "before_relaxation": {"source": "a calculated one from the Alexandria database", "space_group": "Amm2", "cell": {"a": 4.554, "b": 5.211, "c": 12.074}, "sites": [["Ba", "2a", 0, 0, 0], ["Ba", "2b", 0.5, 0, 0.2923], ["Pt", "2a", 0, 0, 0.7243], ["In", "2b", 0.5, 0, 0.5971]]}}, "values": {"formation_energy_eV_per_atom": -0.65, "energy_above_hull_meV_per_atom": 90, "cohesive_energy_eV_per_atom": 3.69, "band_gap_eV": 0.0, "states_at_fermi_level_per_eV_per_atom": 0.87, "unenhanced_sommerfeld_coefficient_mJ_per_K2_per_mol_of_atoms": 2.05, "density_g_per_cm3": 6.88, "volume_Å3_per_atom": 35.28, "magnetic_order": "none", "formation_energy_with_spin_orbit_eV_per_atom": -0.627, "band_gap_with_spin_orbit_eV": 0.0, "states_at_fermi_level_with_spin_orbit_per_eV_per_atom": 0.89, "dimensions_of_bonding": 3, "is_polar": true, "nearest_neighbours_Å": {"Pt–In": 2.71, "Ba–Pt": 3.27, "Ba–In": 3.47}, "neighbours": {"Ba1": "3 Pt (1 at 3.27 and 2 at 3.72 Å), 4 In at 3.67 Å and 6 Ba (2 at 4.18 and 4 at 4.23 Å)", "Ba2": "3 In (2 at 3.47 and 1 at 3.64 Å), 4 Pt at 3.56 Å and 6 Ba (2 at 4.18 and 4 at 4.23 Å)", "Pt": "2 In at 2.71 Å (115° apart) and 7 Ba (1 at 3.27, 4 at 3.56 and 2 at 3.72 Å)", "In": "2 Pt at 2.71 Å (115° apart) and 7 Ba (2 at 3.47, 1 at 3.64 and 4 at 3.67 Å)"}, "lowest_mixture_of_other_formulas": [{"formula": "BaIn2", "space_group": "Imma", "share_of_atoms": 0.375, "formation_energy_eV_per_atom": -0.655, "structure_is_from": "the Materials Project"}, {"formula": "Ba2Pt", "space_group": "R-3m", "share_of_atoms": 0.375, "formation_energy_eV_per_atom": -0.723, "structure_is_from": "Alexandria"}, {"formula": "BaPt", "space_group": "P6_3/mmc", "share_of_atoms": 0.25, "formation_energy_eV_per_atom": -0.893, "structure_is_from": "the Materials Project"}], "energy_above_that_mixture_meV_per_atom": 90}, "notes_on_the_results": {"notes": ["DFT reaches this structure both by itself and after a learned potential has taken the relaxation's first steps. No distortion of lower symmetry was looked for, except any that an order of spins or orbitals brings, so the crystal may be unstable against one.", "No lower state came from starting with parallel or opposed spins."]}, "run_times": {"relaxation_and_ground_state": ["The learned potential PET-MAD, first guess at the structure, which DFT may not use (4 atoms): 10 s on 4 vCPUs (AMD EPYC).", "Our DFT code, r²SCAN single point, 11 runs: from 8 s (4 atoms, 256 k-points, light settings) to 61 s (8 atoms, 120 k-points, spin-polarised, light settings) on 4 vCPUs (Intel Xeon), summing to 3.9 min.", "Our DFT code, r²SCAN single point, 2 runs (8 atoms, spin-polarised, light settings): 10 s (135 k-points) and 11 s (128 k-points) on 16 vCPUs.", "Our DFT code, r²SCAN relaxation, 3 runs (4 atoms): from 9 s (90 k-points, 4 steps) to 45 s (256 k-points, 8 steps) on 4 vCPUs (Intel Xeon), summing to 70 s.", "Our DFT code, r²SCAN relaxation (4 atoms, 1,600 k-points, 6 steps): 44 s on 16 vCPUs (Intel Xeon).", "Our DFT code, r²SCAN single point with band energies (4 atoms, 336 k-points, bands at 268 k-points): 48 s on 4 vCPUs (Intel Xeon).", "Our DFT code, r²SCAN single point with density of states (4 atoms, 1,404 k-points): 9 s on 16 vCPUs (AMD EPYC).", "Our DFT code, r²SCAN+SOC single point with density of states (4 atoms, 1,404 k-points): 66 s on 16 vCPUs (Intel Xeon).", "Together these used 61 vCPU-minutes."]}}